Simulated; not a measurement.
{"formula": "Tl2PaSbO6", "space_group": "Fm-3m", "property": "effective masses", "method": {"name": "r²SCAN without spin–orbit coupling or phonons, as the bare bands' conductivity masses, averaged over each edge's carriers at 300 K", "program": "The DFT code and BoltzTraP2 26.3.1"}, "notes": ["The distance to the next band is the least at one k-point, among the states within 0.1 eV of the edge.", "In reality an actinide's 5f bands are much changed by spin–orbit coupling and by correlation, which are left out, so the figures for any edge that is made of them are only a rough guide.", "The remaining notes are on the crystal's structure and ground state.", "Few compounds of Pa have been made, so a missing competing phase is likelier than usual.", "Where empty 5f levels set the gap, that in r²SCAN can be far narrower than a hybrid functional's, and we haven't tested it against measurement."], "caution": "Some of these results are doubtful; see the notes after them.", "values": {"electron_mass_mₑ": 7.8, "electron_density_of_states_mass_mₑ": 19, "effective_density_of_conduction_states_at_300_K_per_cm3": 2e+21, "conduction_bottom_at": "X", "distance_to_the_next_conduction_band_eV": 0.2, "hole_mass_mₑ": 0.61, "hole_density_of_states_mass_mₑ": 1.9, "effective_density_of_valence_states_at_300_K_per_cm3": 6.4e+19, "valence_top_at": "X", "distance_to_the_next_valence_band_eV": 0.42}, "structure": {"cell": {"a": 8.401}, "sites": [["Tl", "8c", 0.25, 0.25, 0.25], ["Pa", "4a", 0, 0, 0], ["Sb", "4b", 0.5, 0.5, 0.5], ["O", "24e", 0.2607, 0, 0]], "relaxed_in": "r²SCAN", "starting_structure": "a calculated one from the Alexandria database"}, "ground_state": {"method": "r²SCAN", "program": "dft", "energy_above_hull_meV_per_atom": 32, "magnetic_order": "none"}, "notes_on_the_results": {"notes": ["HSE06 puts the conduction bottom at L, so the electrons' masses may differ from these."], "on_the_method": {"known_error": "We have no test on bands as narrow as its electrons', whose masses depend strongly on the functional, and whose real carriers often hop as small polarons."}}, "run_times": {"this_property": ["r²SCAN single point with band energies, 4 runs (10 atoms, 4×4×4 k-mesh): from 13 s (bands at 141 k-points) to 20 s (bands at 156 k-points) on 4 vCPUs (Intel Xeon), summing to 64 s.", "r²SCAN single point with band energies, 2 runs (10 atoms, 4×4×4 k-mesh, bands at 320 k-points): 6 to 10 s each on 16 vCPUs (Intel Xeon).", "BoltzTraP2, band interpolation and Boltzmann transport (10 atoms, 4 bands, 382 irreducible k-points): 11 s on 4 vCPUs (Intel Xeon).", "Together these used 9.3 vCPU-minutes."]}}